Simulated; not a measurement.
{"formula": "Y6Ru2In", "space_group": "Immm", "property": "plasma frequency and Fermi velocity", "method": {"name": "r²SCAN", "program": "The DFT code and BoltzTraP2 26.3.1", "known_error": "In our tests on 28 metals, its plasma frequencies missed the measured ones by 13% in the median and were mostly too high, most of all in the magnets Fe and FeSn, at 1.7 and 2.6 times the measured."}, "notes": ["BoltzTraP2 interpolated the bands from 1530 irreducible k-points. The sums over the Fermi surface are at 300 K, without spin–orbit coupling. The plasma frequency is Drude's, unscreened. All electrons are taken to have one mean free path λ, which isn't calculated. Correlations that make electrons heavier are left out."], "structure": {"cell": {"a": 9.413, "b": 9.631, "c": 10.406}, "sites": [["Y", "8l", 0, 0.2964, 0.2395], ["Y", "8m", 0.185, 0, 0.1717], ["Y", "8n", 0.2855, 0.3168, 0], ["Ru", "4g", 0, 0.1743, 0], ["Ru", "4i", 0, 0, 0.3768], ["In", "2b", 0, 0.5, 0.5], ["In", "2d", 0.5, 0, 0.5]], "relaxed_in": "r²SCAN", "starting_structure": "a calculated one from the Alexandria database"}, "values": {"plasma_frequency_eV": 1.52, "rms_fermi_velocity_1e5_m_per_s": 1.68, "resistivity_times_mean_free_path_1e-16_ohm_m2": 38.9, "lowest_plasma_frequency_eV": 1.33, "highest_plasma_frequency_eV": 1.62, "resistivity_times_mean_free_path_along_best_axis_1e-16_ohm_m2": 34.7, "resistivity_times_mean_free_path_along_worst_axis_1e-16_ohm_m2": 47.7}, "ground_state": {"method": "r²SCAN", "program": "dft", "energy_above_hull_meV_per_atom": 4, "magnetic_order": "none"}, "notes_on_the_results": {"notes": ["The plasma frequency is 1.62 eV along b, 1.58 along a and 1.33 along c, with a root mean square of 1.52. On their own k-mesh, these sums have 0.82 states per eV and atom at the Fermi level.", "The resistivity times λ is 34.7 × 10⁻¹⁶ Ω m² along a, 36.6 along b and 47.7 along c, with a harmonic mean of 38.9."]}, "run_times": {"this_property": ["r²SCAN single point with band energies, 10 runs (18 atoms, 96 k-points): from 14 s (bands at 38 k-points) to 1.8 min (bands at 765 k-points) on 16 vCPUs, summing to 8.8 min.", "BoltzTraP2, band interpolation and Boltzmann transport, 5 runs (18 atoms, 9 bands): from 3 s (38 irreducible k-points) to 13 s (1,530 irreducible k-points) on 4 vCPUs, summing to 26 s.", "Together these used 2.4 vCPU-hours."]}}